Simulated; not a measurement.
{"material": "amorphous Ta₀.₉Zr₀.₁O₂.₄₅ on GaN", "family": "amorphous insulators on GaN and silicon carbide", "design": {"channel": "GaN", "host": "Ta", "guest": "Zr", "share": 0.1, "nitrogen": 0}, "what": "one periodic stack of amorphous Ta₀.₉Zr₀.₁O₂.₄₅ and GaN(0001), with two interfaces", "formula": "Ga120Ta26Zr3H18N120O80", "method": "Quenched from the melt with the learned potential PET-MAD, and partly relaxed in r²SCAN with the channel's inner planes held. The barriers use this stack's line-up, HSE06 edges for the channel, and dielectric-dependent PBE0 edges for the vibrating glass. The channel is two mirrored halves, whose backs are capped with hydrogen and face each other across a gap.", "check_against_measurements": {"summary": "Barriers for holes were compared with 18 photoemission values from three groups, mostly of simple oxides on GaN. A change of insulator within one group's values was 0.63 eV off, against 1.03 eV for predicting no change, but among the metal oxides alone it was hardly better than predicting no change. Barriers for electrons failed the same check (1.6 eV off, no better than no change), and oxynitrides, the interface's own dipole and the other properties are unchecked.", "properties": {"barrier for holes": {"bar": "missed, with an error in a change of 0.63 eV, where 0.5 was allowed and predicting no change gives 1.03", "least_change_taken_as_resolved": "0.65 eV"}}, "failed": {"barrier for electrons": "an error in a change of 1.63 eV, against a bar of 0.50 and 1.60 for predicting no change"}}, "known_limit": "Against 12 measured cases on GaN and SiC, ten of this method's conduction edges were within about 0.8 eV, as often high as low. MgO's was about 3 eV too low, and that of an oxide of Al and Ti 1.5 eV too high. So a change in the barrier for electrons between insulators was no better than predicting none.", "caveats": ["By our own rule, a cell is partly crystallised if its cations' strongest Bragg peak is over half a perfect crystal's. Glassy ones have 0.15 to 0.4 of it, and some lie between.", "The hybrid's gaps of these glasses can miss those of real films by about 2 eV either way. Silica's is 9.9 eV against a measured 8.9 (Afanas'ev and Stesmans, 2000), and MgO's barriers on GaN are 2.3 eV for holes and 0.1 for electrons, against a measured 1.2 and 2.8 (Supardan and colleagues, 2019)."], "against_photoemission": "This very pair wasn't compared. In the check's Ta₂O₅ on GaN, the insulator's conduction edge over the channel's valence edge is 0.78 eV above one group's measured value, and the barrier for holes is 0.44 eV above one group's measured value. This design may miss by another amount.", "quench_ps": 13.8, "partly_crystallised": false, "strongest_bragg_peak_of_the_cations": 0.374, "barriers_ev": {"electrons": 1.678, "holes": 0.79}, "r2scan_gap_at_one_k_point_ev": 2.33, "largest_force_left_ev_angstrom": 0.076, "structure_from_learned_potential": {"lattice_angstrom": [[9.567, 5.524, 0.0], [-9.567, 5.524, 0.0], [0.0, 0.0, 46.077]], "sites_fractional": [["Ga", 0.9962, 0.4985, 0.6094], ["Ga", 0.166, 0.8335, 0.6102], ["Ga", 0.0015, 0.0054, 0.6102], ["Ga", 0.1658, 0.3368, 0.6068], ["Ga", 0.3352, 0.6687, 0.6051], ["Ga", 0.3344, 0.1702, 0.6067], ["Ga", 0.4961, 0.4998, 0.607], ["Ga", 0.665, 0.8294, 0.6102], ["Ga", 0.4991, 0.9991, 0.6087], ["Ga", 0.6665, 0.3348, 0.6084], ["Ga", 0.8279, 0.6626, 0.6089], ["Ga", 0.8335, 0.1677, 0.6103], ["N", 0.1636, 0.6662, 0.5954], ["N", 0.3317, 0.9995, 0.5953], ["N", 0.1669, 0.1694, 0.5942], ["N", 0.3318, 0.5009, 0.593], ["N", 0.5034, 0.8359, 0.5942], ["N", 0.5027, 0.3366, 0.594], ["N", 0.6641, 0.6655, 0.594], ["N", 0.8309, 0.9995, 0.5965], ["N", 0.666, 0.1653, 0.5958], ["N", 0.8325, 0.5003, 0.5943], ["N", 0.9988, 0.8343, 0.5974], ["N", 0.9963, 0.3326, 0.5946], ["Ga", 0.1651, 0.6663, 0.5527], ["Ga", 0.333, 0.9994, 0.5527], ["Ga", 0.1662, 0.1667, 0.5522], ["Ga", 0.3333, 0.4997, 0.5514], ["Ga", 0.5018, 0.8343, 0.5522], ["Ga", 0.5011, 0.3342, 0.5521], ["Ga", 0.6665, 0.667, 0.5524], ["Ga", 0.8328, 1.0, 0.5535], ["Ga", 0.667, 0.1664, 0.553], ["Ga", 0.8332, 0.5002, 0.5525], ["Ga", 0.9999, 0.8336, 0.5536], ["Ga", 0.9989, 0.3331, 0.5525], ["N", 0.0, 0.5, 0.5387], ["N", 0.1667, 0.8333, 0.5387], ["N", 0.0, 0.0, 0.5387], ["N", 0.1667, 0.3333, 0.5387], ["N", 0.3333, 0.6667, 0.5387], ["N", 0.3333, 0.1667, 0.5387], ["N", 0.5, 0.5, 0.5387], ["N", 0.6667, 0.8333, 0.5387], ["N", 0.5, 0.0, 0.5387], ["N", 0.6667, 0.3333, 0.5387], ["N", 0.8333, 0.6667, 0.5387], ["N", 0.8333, 0.1667, 0.5387], ["Ga", 0.0, 0.5, 0.4962], ["Ga", 0.1667, 0.8333, 0.4962], ["Ga", 0.0, 0.0, 0.4962], ["Ga", 0.1667, 0.3333, 0.4962], ["Ga", 0.3333, 0.6667, 0.4962], ["Ga", 0.3333, 0.1667, 0.4962], ["Ga", 0.5, 0.5, 0.4962], ["Ga", 0.6667, 0.8333, 0.4962], ["Ga", 0.5, 0.0, 0.4962], ["Ga", 0.6667, 0.3333, 0.4962], ["Ga", 0.8333, 0.6667, 0.4962], ["Ga", 0.8333, 0.1667, 0.4962], ["N", 0.1667, 0.6667, 0.4823], ["N", 0.3333, 1.0, 0.4823], ["N", 0.1667, 0.1667, 0.4823], ["N", 0.3333, 0.5, 0.4823], ["N", 0.5, 0.8333, 0.4823], ["N", 0.5, 0.3333, 0.4823], ["N", 0.6667, 0.6667, 0.4823], ["N", 0.8333, 1.0, 0.4823], ["N", 0.6667, 0.1667, 0.4823], ["N", 0.8333, 0.5, 0.4823], ["N", 0.0, 0.8333, 0.4823], ["N", 1.0, 0.3333, 0.4823], ["Ga", 0.1667, 0.6667, 0.4398], ["Ga", 0.3333, 1.0, 0.4398], ["Ga", 0.1667, 0.1667, 0.4398], ["Ga", 0.3333, 0.5, 0.4398], ["Ga", 0.5, 0.8333, 0.4398], ["Ga", 0.5, 0.3333, 0.4398], ["Ga", 0.6667, 0.6667, 0.4398], ["Ga", 0.8333, 1.0, 0.4398], ["Ga", 0.6667, 0.1667, 0.4398], ["Ga", 0.8333, 0.5, 0.4398], ["Ga", 0.0, 0.8333, 0.4398], ["Ga", 1.0, 0.3333, 0.4398], ["N", 0.0, 0.5, 0.4259], ["N", 0.1667, 0.8333, 0.4259], ["N", 0.0, 0.0, 0.4259], ["N", 0.1667, 0.3333, 0.4259], ["N", 0.3333, 0.6667, 0.4259], ["N", 0.3333, 0.1667, 0.4259], ["N", 0.5, 0.5, 0.4259], ["N", 0.6667, 0.8333, 0.4259], ["N", 0.5, 0.0, 0.4259], ["N", 0.6667, 0.3333, 0.4259], ["N", 0.8333, 0.6667, 0.4259], ["N", 0.8333, 0.1667, 0.4259], ["Ga", 0.0, 0.5, 0.3835], ["Ga", 0.1667, 0.8333, 0.3835], ["Ga", 0.0, 0.0, 0.3835], ["Ga", 0.1667, 0.3333, 0.3835], ["Ga", 0.3333, 0.6667, 0.3835], ["Ga", 0.3333, 0.1667, 0.3835], ["Ga", 0.5, 0.5, 0.3835], ["Ga", 0.6667, 0.8333, 0.3835], ["Ga", 0.5, 0.0, 0.3835], ["Ga", 0.6667, 0.3333, 0.3835], ["Ga", 0.8333, 0.6667, 0.3835], ["Ga", 0.8333, 0.1667, 0.3835], ["N", 0.1667, 0.6667, 0.3696], ["N", 0.3333, 1.0, 0.3696], ["N", 0.1667, 0.1667, 0.3696], ["N", 0.3333, 0.5, 0.3696], ["N", 0.5, 0.8333, 0.3696], ["N", 0.5, 0.3333, 0.3696], ["N", 0.6667, 0.6667, 0.3696], ["N", 0.8333, 1.0, 0.3696], ["N", 0.6667, 0.1667, 0.3696], ["N", 0.8333, 0.5, 0.3696], ["N", 0.0, 0.8333, 0.3696], ["N", 1.0, 0.3333, 0.3696], ["H", 0.3333, 1.0, 0.3474], ["H", 0.1667, 0.1667, 0.3474], ["H", 0.3333, 0.5, 0.3474], ["H", 0.5, 0.8333, 0.3474], ["H", 0.6667, 0.6667, 0.3474], ["H", 0.6667, 0.1667, 0.3474], ["H", 0.8333, 0.5, 0.3474], ["H", 0.0, 0.8333, 0.3474], ["H", 1.0, 0.3333, 0.3474], ["Ga", 0.0026, 0.5023, 0.9978], ["Ga", 0.1654, 0.831, 0.0021], ["Ga", 0.0014, 0.0026, 0.0022], ["Ga", 0.1707, 0.3372, 0.0008], ["Ga", 0.3368, 0.6644, 0.9989], ["Ga", 0.3313, 0.1697, 0.0013], ["Ga", 0.5014, 0.4998, 0.0011], ["Ga", 0.6736, 0.8365, 0.0002], ["Ga", 0.5017, 0.0025, 0.0071], ["Ga", 0.6699, 0.342, 0.9972], ["Ga", 0.836, 0.6701, 0.9988], ["Ga", 0.8373, 0.1732, 0.9996], ["N", 0.171, 0.6648, 0.0136], ["N", 0.3333, 0.0006, 0.0141], ["N", 0.1665, 0.1697, 0.0156], ["N", 0.3382, 0.5025, 0.0153], ["N", 0.5034, 0.8352, 0.0131], ["N", 0.5018, 0.3323, 0.0139], ["N", 0.669, 0.6677, 0.0139], ["N", 0.8346, 0.0069, 0.0144], ["N", 0.6671, 0.1726, 0.0131], ["N", 0.8371, 0.5035, 0.0132], ["N", 0.9998, 0.8337, 0.0151], ["N", 0.0032, 0.3384, 0.0138], ["Ga", 0.1668, 0.6648, 0.0559], ["Ga", 0.3317, 0.0, 0.0573], ["Ga", 0.1664, 0.1675, 0.057], ["Ga", 0.334, 0.5001, 0.0567], ["Ga", 0.5002, 0.8313, 0.0566], ["Ga", 0.501, 0.3335, 0.0561], ["Ga", 0.6675, 0.6665, 0.0562], ["Ga", 0.8336, 0.0014, 0.0564], ["Ga", 0.6689, 0.17, 0.0565], ["Ga", 0.8344, 0.5009, 0.0555], ["Ga", 0.9989, 0.8326, 0.0568], ["Ga", 0.001, 0.3348, 0.0559], ["N", 0.0, 0.5, 0.0703], ["N", 0.1667, 0.8333, 0.0703], ["N", 0.0, 0.0, 0.0703], ["N", 0.1667, 0.3333, 0.0703], ["N", 0.3333, 0.6667, 0.0703], ["N", 0.3333, 0.1667, 0.0703], ["N", 0.5, 0.5, 0.0703], ["N", 0.6667, 0.8333, 0.0703], ["N", 0.5, 0.0, 0.0703], ["N", 0.6667, 0.3333, 0.0703], ["N", 0.8333, 0.6667, 0.0703], ["N", 0.8333, 0.1667, 0.0703], ["Ga", 0.0, 0.5, 0.1127], ["Ga", 0.1667, 0.8333, 0.1127], ["Ga", 0.0, 0.0, 0.1127], ["Ga", 0.1667, 0.3333, 0.1127], ["Ga", 0.3333, 0.6667, 0.1127], ["Ga", 0.3333, 0.1667, 0.1127], ["Ga", 0.5, 0.5, 0.1127], ["Ga", 0.6667, 0.8333, 0.1127], ["Ga", 0.5, 0.0, 0.1127], ["Ga", 0.6667, 0.3333, 0.1127], ["Ga", 0.8333, 0.6667, 0.1127], ["Ga", 0.8333, 0.1667, 0.1127], ["N", 0.1667, 0.6667, 0.1266], ["N", 0.3333, 1.0, 0.1266], ["N", 0.1667, 0.1667, 0.1266], ["N", 0.3333, 0.5, 0.1266], ["N", 0.5, 0.8333, 0.1266], ["N", 0.5, 0.3333, 0.1266], ["N", 0.6667, 0.6667, 0.1266], ["N", 0.8333, 1.0, 0.1266], ["N", 0.6667, 0.1667, 0.1266], ["N", 0.8333, 0.5, 0.1266], ["N", 0.0, 0.8333, 0.1266], ["N", 1.0, 0.3333, 0.1266], ["Ga", 0.1667, 0.6667, 0.1691], ["Ga", 0.3333, 1.0, 0.1691], ["Ga", 0.1667, 0.1667, 0.1691], ["Ga", 0.3333, 0.5, 0.1691], ["Ga", 0.5, 0.8333, 0.1691], ["Ga", 0.5, 0.3333, 0.1691], ["Ga", 0.6667, 0.6667, 0.1691], ["Ga", 0.8333, 1.0, 0.1691], ["Ga", 0.6667, 0.1667, 0.1691], ["Ga", 0.8333, 0.5, 0.1691], ["Ga", 0.0, 0.8333, 0.1691], ["Ga", 1.0, 0.3333, 0.1691], ["N", 0.0, 0.5, 0.183], ["N", 0.1667, 0.8333, 0.183], ["N", 0.0, 0.0, 0.183], ["N", 0.1667, 0.3333, 0.183], ["N", 0.3333, 0.6667, 0.183], ["N", 0.3333, 0.1667, 0.183], ["N", 0.5, 0.5, 0.183], ["N", 0.6667, 0.8333, 0.183], ["N", 0.5, 0.0, 0.183], ["N", 0.6667, 0.3333, 0.183], ["N", 0.8333, 0.6667, 0.183], ["N", 0.8333, 0.1667, 0.183], ["Ga", 0.0, 0.5, 0.2255], ["Ga", 0.1667, 0.8333, 0.2255], ["Ga", 0.0, 0.0, 0.2255], ["Ga", 0.1667, 0.3333, 0.2255], ["Ga", 0.3333, 0.6667, 0.2255], ["Ga", 0.3333, 0.1667, 0.2255], ["Ga", 0.5, 0.5, 0.2255], ["Ga", 0.6667, 0.8333, 0.2255], ["Ga", 0.5, 0.0, 0.2255], ["Ga", 0.6667, 0.3333, 0.2255], ["Ga", 0.8333, 0.6667, 0.2255], ["Ga", 0.8333, 0.1667, 0.2255], ["N", 0.1667, 0.6667, 0.2394], ["N", 0.3333, 1.0, 0.2394], ["N", 0.1667, 0.1667, 0.2394], ["N", 0.3333, 0.5, 0.2394], ["N", 0.5, 0.8333, 0.2394], ["N", 0.5, 0.3333, 0.2394], ["N", 0.6667, 0.6667, 0.2394], ["N", 0.8333, 1.0, 0.2394], ["N", 0.6667, 0.1667, 0.2394], ["N", 0.8333, 0.5, 0.2394], ["N", 0.0, 0.8333, 0.2394], ["N", 1.0, 0.3333, 0.2394], ["H", 0.3333, 1.0, 0.2615], ["H", 0.1667, 0.1667, 0.2615], ["H", 0.3333, 0.5, 0.2615], ["H", 0.5, 0.8333, 0.2615], ["H", 0.6667, 0.6667, 0.2615], ["H", 0.6667, 0.1667, 0.2615], ["H", 0.8333, 0.5, 0.2615], ["H", 0.0, 0.8333, 0.2615], ["H", 1.0, 0.3333, 0.2615], ["O", 0.119, 0.734, 0.7168], ["O", 0.2679, 0.3341, 0.6912], ["O", 0.6856, 0.2157, 0.9111], ["O", 0.0478, 0.5303, 0.8692], ["O", 0.7453, 0.6785, 0.9099], ["O", 0.6975, 0.8694, 0.9044], ["O", 0.1457, 0.8003, 0.9634], ["Ta", 0.036, 0.5319, 0.7945], ["Ta", 0.6962, 0.6915, 0.8182], ["O", 0.668, 0.3148, 0.6483], ["Ta", 0.6137, 0.7085, 0.8794], ["O", 0.6719, 0.1918, 0.6998], ["Ta", 0.9118, 0.1498, 0.8143], ["O", 0.4933, 0.5539, 0.9114], ["O", 0.1178, 0.7515, 0.7802], ["O", 0.4237, 0.2018, 0.8555], ["O", 0.7352, 0.039, 0.8008], ["O", 0.9987, 0.3532, 0.6968], ["O", 0.2252, 0.6097, 0.6913], ["O", 0.1871, 0.8263, 0.651], ["O", 0.2365, 0.5348, 0.9069], ["Ta", 0.4161, 0.2981, 0.6796], ["O", 0.8627, 0.4807, 0.703], ["Zr", 0.0272, 0.2005, 0.6733], ["O", 0.2947, 0.1504, 0.9627], ["O", 0.9895, 0.5137, 0.957], ["O", 0.3506, 0.6787, 0.6457], ["O", 0.9584, 0.7478, 0.8666], ["Ta", 0.6582, 0.6474, 0.6722], ["O", 0.8616, 0.5146, 0.9109], ["Ta", 0.8576, 0.9074, 0.7282], ["O", 0.1795, 0.3481, 0.8606], ["O", 0.3936, 0.1545, 0.7025], ["O", 0.0204, 0.0806, 0.7999], ["O", 0.7794, 0.627, 0.6474], ["O", 0.4646, 0.4992, 0.6474], ["O", 0.8833, 0.7863, 0.807], ["Ta", 0.8523, 0.3309, 0.93], ["O", 0.2563, 0.0357, 0.8077], ["Ta", 0.563, 0.8906, 0.7802], ["Ta", 0.1377, 0.9029, 0.881], ["O", 0.0199, 0.0581, 0.6482], ["O", 0.2118, 0.2577, 0.9138], ["O", 0.9785, 0.3342, 0.8025], ["O", 0.9683, 0.2974, 0.9064], ["O", 0.9554, 0.0567, 0.9163], ["O", 0.6442, 0.5803, 0.8533], ["O", 0.168, 0.3747, 0.6462], ["O", 0.5875, 0.4536, 0.6892], ["O", 0.4807, 0.6253, 0.694], ["O", 0.3557, 0.2011, 0.6454], ["Ta", 0.4133, 0.0546, 0.8292], ["O", 0.5525, 0.3546, 0.9071], ["O", 0.9325, 0.5678, 0.8228], ["O", 0.0908, 0.528, 0.7526], ["Ta", 0.6392, 0.5007, 0.9323], ["O", 0.8328, 0.2183, 0.9618], ["Ta", 0.0452, 0.5317, 0.7137], ["Ta", 0.6505, 0.3638, 0.7813], ["O", 0.2644, 0.0312, 0.9103], ["O", 0.5758, 0.7378, 0.7978], ["O", 0.8382, 0.6768, 0.9579], ["O", 0.3667, 0.6505, 0.9603], ["O", 0.7178, 0.8888, 0.7518], ["O", 0.7174, 0.8271, 0.8473], ["O", 0.9063, 0.1405, 0.8547], ["Ta", 0.5209, 0.1104, 0.7251], ["O", 0.3248, 0.0002, 0.7513], ["O", 0.0048, 0.916, 0.7493], ["O", 0.4415, 0.6788, 0.8655], ["O", 0.0104, 0.8649, 0.9208], ["O", 0.7835, 0.7544, 0.7029], ["Ta", 0.1613, 0.0879, 0.9339], ["O", 0.5631, 0.2806, 0.7465], ["O", 0.1379, 0.7456, 0.9049], ["O", 0.2636, 0.9064, 0.8543], ["Ta", 0.05, 0.1944, 0.8842], ["O", 0.8546, 0.1951, 0.6518], ["Zr", 0.0685, 0.9252, 0.7905], ["O", 0.4587, 0.9291, 0.8073], ["Ta", 0.0164, 0.6891, 0.9357], ["O", 0.9567, 0.4778, 0.6484], ["O", 0.1889, 0.5796, 0.8182], ["O", 0.0026, 0.9966, 0.963], ["Ta", 0.3264, 0.4992, 0.9358], ["O", 0.7342, 0.3781, 0.8588], ["Ta", 0.8296, 0.8677, 0.931], ["O", 0.8366, 0.431, 0.7752], ["O", 0.1944, 0.363, 0.9622], ["O", 0.0905, 0.0462, 0.8713], ["Ta", 0.3221, 0.5227, 0.6723], ["O", 0.6581, 0.7895, 0.6493], ["O", 0.4755, 0.9597, 0.6484], ["O", 0.688, 0.3846, 0.958], ["O", 0.3891, 0.7718, 0.7587], ["Ta", 0.9019, 0.5566, 0.8637], ["Ta", 0.3322, 0.8229, 0.6696], ["Ta", 0.5822, 0.2362, 0.878], ["O", 0.504, 0.4866, 0.9611], ["Ta", 0.2493, 0.814, 0.7482], ["O", 0.9359, 0.0739, 0.7083], ["Ta", 0.8146, 0.3378, 0.6719], ["Zr", 0.2364, 0.5466, 0.8613], ["O", 0.5519, 0.071, 0.8601], ["O", 0.5933, 0.041, 0.7529], ["O", 0.568, 0.2162, 0.8069], ["O", 0.3967, 0.9085, 0.7066], ["O", 0.7126, 0.8478, 0.9619], ["O", 0.6356, 0.5159, 0.7946]]}, "structure_after_r2scan": {"lattice_angstrom": [[9.567, 5.524, 0.0], [-9.567, 5.524, 0.0], [0.0, 0.0, 46.077]], "sites_fractional": [["Ga", 0.9945, 0.4964, 0.6094], ["Ga", 0.1648, 0.832, 0.6102], ["Ga", 0.0003, 0.0037, 0.6099], ["Ga", 0.1651, 0.3356, 0.607], ["Ga", 0.3335, 0.667, 0.6054], ["Ga", 0.3334, 0.1691, 0.6068], ["Ga", 0.4953, 0.4987, 0.6071], ["Ga", 0.6638, 0.8278, 0.6101], ["Ga", 0.4974, 0.9972, 0.6089], ["Ga", 0.6654, 0.3332, 0.6085], ["Ga", 0.8263, 0.6608, 0.6088], ["Ga", 0.8321, 0.1661, 0.6102], ["N", 0.1625, 0.6648, 0.5954], ["N", 0.3306, 0.9985, 0.5954], ["N", 0.1664, 0.1686, 0.5941], ["N", 0.331, 0.5001, 0.5931], ["N", 0.5018, 0.8342, 0.5944], ["N", 0.5017, 0.3355, 0.5941], ["N", 0.6629, 0.6643, 0.5939], ["N", 0.8296, 0.9982, 0.5963], ["N", 0.6646, 0.1636, 0.5958], ["N", 0.831, 0.4987, 0.5942], ["N", 0.9975, 0.8327, 0.5972], ["N", 0.9956, 0.331, 0.5946], ["Ga", 0.1651, 0.6661, 0.5528], ["Ga", 0.333, 0.9994, 0.5528], ["Ga", 0.1664, 0.1669, 0.5523], ["Ga", 0.3331, 0.4997, 0.5515], ["Ga", 0.5016, 0.8342, 0.5524], ["Ga", 0.501, 0.3342, 0.5522], ["Ga", 0.6664, 0.6668, 0.5523], ["Ga", 0.8325, 0.9999, 0.5535], ["Ga", 0.6668, 0.1661, 0.5531], ["Ga", 0.833, 0.4999, 0.5525], ["Ga", 0.9996, 0.8333, 0.5536], ["Ga", 0.9989, 0.333, 0.5526], ["N", 0.0, 0.5, 0.5387], ["N", 0.1667, 0.8333, 0.5387], ["N", 0.0, 0.0, 0.5387], ["N", 0.1667, 0.3333, 0.5387], ["N", 0.3333, 0.6667, 0.5387], ["N", 0.3333, 0.1667, 0.5387], ["N", 0.5, 0.5, 0.5387], ["N", 0.6667, 0.8333, 0.5387], ["N", 0.5, 0.0, 0.5387], ["N", 0.6667, 0.3333, 0.5387], ["N", 0.8333, 0.6667, 0.5387], ["N", 0.8333, 0.1667, 0.5387], ["Ga", 0.0, 0.5, 0.4962], ["Ga", 0.1667, 0.8333, 0.4962], ["Ga", 0.0, 0.0, 0.4962], ["Ga", 0.1667, 0.3333, 0.4962], ["Ga", 0.3333, 0.6667, 0.4962], ["Ga", 0.3333, 0.1667, 0.4962], ["Ga", 0.5, 0.5, 0.4962], ["Ga", 0.6667, 0.8333, 0.4962], ["Ga", 0.5, 0.0, 0.4962], ["Ga", 0.6667, 0.3333, 0.4962], ["Ga", 0.8333, 0.6667, 0.4962], ["Ga", 0.8333, 0.1667, 0.4962], ["N", 0.1667, 0.6667, 0.4823], ["N", 0.3333, 1.0, 0.4823], ["N", 0.1667, 0.1667, 0.4823], ["N", 0.3333, 0.5, 0.4823], ["N", 0.5, 0.8333, 0.4823], ["N", 0.5, 0.3333, 0.4823], ["N", 0.6667, 0.6667, 0.4823], ["N", 0.8333, 1.0, 0.4823], ["N", 0.6667, 0.1667, 0.4823], ["N", 0.8333, 0.5, 0.4823], ["N", 0.0, 0.8333, 0.4823], ["N", 1.0, 0.3333, 0.4823], ["Ga", 0.1667, 0.6667, 0.4398], ["Ga", 0.3333, 1.0, 0.4398], ["Ga", 0.1667, 0.1667, 0.4398], ["Ga", 0.3333, 0.5, 0.4398], ["Ga", 0.5, 0.8333, 0.4398], ["Ga", 0.5, 0.3333, 0.4398], ["Ga", 0.6667, 0.6667, 0.4398], ["Ga", 0.8333, 1.0, 0.4398], ["Ga", 0.6667, 0.1667, 0.4398], ["Ga", 0.8333, 0.5, 0.4398], ["Ga", 0.0, 0.8333, 0.4398], ["Ga", 1.0, 0.3333, 0.4398], ["N", 0.0, 0.5, 0.4259], ["N", 0.1667, 0.8333, 0.4259], ["N", 0.0, 0.0, 0.4259], ["N", 0.1667, 0.3333, 0.4259], ["N", 0.3333, 0.6667, 0.4259], ["N", 0.3333, 0.1667, 0.4259], ["N", 0.5, 0.5, 0.4259], ["N", 0.6667, 0.8333, 0.4259], ["N", 0.5, 0.0, 0.4259], ["N", 0.6667, 0.3333, 0.4259], ["N", 0.8333, 0.6667, 0.4259], ["N", 0.8333, 0.1667, 0.4259], ["Ga", 0.0, 0.5, 0.3835], ["Ga", 0.1667, 0.8333, 0.3835], ["Ga", 0.0, 0.0, 0.3835], ["Ga", 0.1667, 0.3333, 0.3835], ["Ga", 0.3333, 0.6667, 0.3835], ["Ga", 0.3333, 0.1667, 0.3835], ["Ga", 0.5, 0.5, 0.3835], ["Ga", 0.6667, 0.8333, 0.3835], ["Ga", 0.5, 0.0, 0.3835], ["Ga", 0.6667, 0.3333, 0.3835], ["Ga", 0.8333, 0.6667, 0.3835], ["Ga", 0.8333, 0.1667, 0.3835], ["N", 0.1667, 0.6667, 0.3696], ["N", 0.3333, 1.0, 0.3696], ["N", 0.1667, 0.1667, 0.3696], ["N", 0.3333, 0.5, 0.3696], ["N", 0.5, 0.8333, 0.3696], ["N", 0.5, 0.3333, 0.3696], ["N", 0.6667, 0.6667, 0.3696], ["N", 0.8333, 1.0, 0.3696], ["N", 0.6667, 0.1667, 0.3696], ["N", 0.8333, 0.5, 0.3696], ["N", 0.0, 0.8333, 0.3696], ["N", 1.0, 0.3333, 0.3696], ["H", 0.3333, 1.0, 0.3474], ["H", 0.1667, 0.1667, 0.3474], ["H", 0.3333, 0.5, 0.3474], ["H", 0.5, 0.8333, 0.3474], ["H", 0.6667, 0.6667, 0.3474], ["H", 0.6667, 0.1667, 0.3474], ["H", 0.8333, 0.5, 0.3474], ["H", 0.0, 0.8333, 0.3474], ["H", 1.0, 0.3333, 0.3474], ["Ga", 0.0024, 0.5008, 0.998], ["Ga", 0.1649, 0.8295, 0.0019], ["Ga", 0.0015, 0.0013, 0.0019], ["Ga", 0.171, 0.3365, 0.0005], ["Ga", 0.3373, 0.6638, 0.999], ["Ga", 0.3308, 0.1682, 0.0008], ["Ga", 0.5018, 0.4987, 0.0011], ["Ga", 0.6735, 0.8353, 0.0001], ["Ga", 0.5019, 0.0018, 0.0066], ["Ga", 0.6698, 0.3407, 0.9976], ["Ga", 0.836, 0.6691, 0.9989], ["Ga", 0.8375, 0.1717, 0.9999], ["N", 0.1711, 0.6638, 0.0136], ["N", 0.333, 0.9995, 0.0139], ["N", 0.1666, 0.1688, 0.0152], ["N", 0.3386, 0.5017, 0.0151], ["N", 0.5038, 0.8345, 0.0131], ["N", 0.5013, 0.3306, 0.0139], ["N", 0.6693, 0.6668, 0.014], ["N", 0.8348, 0.0052, 0.0144], ["N", 0.6677, 0.1717, 0.0132], ["N", 0.8373, 0.5028, 0.0133], ["N", 1.0, 0.8326, 0.015], ["N", 0.0038, 0.3375, 0.0137], ["Ga", 0.1667, 0.6648, 0.0559], ["Ga", 0.3317, 0.0001, 0.057], ["Ga", 0.1663, 0.1674, 0.0568], ["Ga", 0.3339, 0.4999, 0.0566], ["Ga", 0.5002, 0.8313, 0.0566], ["Ga", 0.5007, 0.3331, 0.0561], ["Ga", 0.6675, 0.6663, 0.0561], ["Ga", 0.8337, 0.0011, 0.0564], ["Ga", 0.6687, 0.1698, 0.0565], ["Ga", 0.8344, 0.5009, 0.0555], ["Ga", 0.9988, 0.8325, 0.0567], ["Ga", 0.0013, 0.3349, 0.0559], ["N", 0.0, 0.5, 0.0703], ["N", 0.1667, 0.8333, 0.0703], ["N", 0.0, 0.0, 0.0703], ["N", 0.1667, 0.3333, 0.0703], ["N", 0.3333, 0.6667, 0.0703], ["N", 0.3333, 0.1667, 0.0703], ["N", 0.5, 0.5, 0.0703], ["N", 0.6667, 0.8333, 0.0703], ["N", 0.5, 0.0, 0.0703], ["N", 0.6667, 0.3333, 0.0703], ["N", 0.8333, 0.6667, 0.0703], ["N", 0.8333, 0.1667, 0.0703], ["Ga", 0.0, 0.5, 0.1127], ["Ga", 0.1667, 0.8333, 0.1127], ["Ga", 0.0, 0.0, 0.1127], ["Ga", 0.1667, 0.3333, 0.1127], ["Ga", 0.3333, 0.6667, 0.1127], ["Ga", 0.3333, 0.1667, 0.1127], ["Ga", 0.5, 0.5, 0.1127], ["Ga", 0.6667, 0.8333, 0.1127], ["Ga", 0.5, 0.0, 0.1127], ["Ga", 0.6667, 0.3333, 0.1127], ["Ga", 0.8333, 0.6667, 0.1127], ["Ga", 0.8333, 0.1667, 0.1127], ["N", 0.1667, 0.6667, 0.1266], ["N", 0.3333, 1.0, 0.1266], ["N", 0.1667, 0.1667, 0.1266], ["N", 0.3333, 0.5, 0.1266], ["N", 0.5, 0.8333, 0.1266], ["N", 0.5, 0.3333, 0.1266], ["N", 0.6667, 0.6667, 0.1266], ["N", 0.8333, 1.0, 0.1266], ["N", 0.6667, 0.1667, 0.1266], ["N", 0.8333, 0.5, 0.1266], ["N", 0.0, 0.8333, 0.1266], ["N", 1.0, 0.3333, 0.1266], ["Ga", 0.1667, 0.6667, 0.1691], ["Ga", 0.3333, 1.0, 0.1691], ["Ga", 0.1667, 0.1667, 0.1691], ["Ga", 0.3333, 0.5, 0.1691], ["Ga", 0.5, 0.8333, 0.1691], ["Ga", 0.5, 0.3333, 0.1691], ["Ga", 0.6667, 0.6667, 0.1691], ["Ga", 0.8333, 1.0, 0.1691], ["Ga", 0.6667, 0.1667, 0.1691], ["Ga", 0.8333, 0.5, 0.1691], ["Ga", 0.0, 0.8333, 0.1691], ["Ga", 1.0, 0.3333, 0.1691], ["N", 0.0, 0.5, 0.183], ["N", 0.1667, 0.8333, 0.183], ["N", 0.0, 0.0, 0.183], ["N", 0.1667, 0.3333, 0.183], ["N", 0.3333, 0.6667, 0.183], ["N", 0.3333, 0.1667, 0.183], ["N", 0.5, 0.5, 0.183], ["N", 0.6667, 0.8333, 0.183], ["N", 0.5, 0.0, 0.183], ["N", 0.6667, 0.3333, 0.183], ["N", 0.8333, 0.6667, 0.183], ["N", 0.8333, 0.1667, 0.183], ["Ga", 0.0, 0.5, 0.2255], ["Ga", 0.1667, 0.8333, 0.2255], ["Ga", 0.0, 0.0, 0.2255], ["Ga", 0.1667, 0.3333, 0.2255], ["Ga", 0.3333, 0.6667, 0.2255], ["Ga", 0.3333, 0.1667, 0.2255], ["Ga", 0.5, 0.5, 0.2255], ["Ga", 0.6667, 0.8333, 0.2255], ["Ga", 0.5, 0.0, 0.2255], ["Ga", 0.6667, 0.3333, 0.2255], ["Ga", 0.8333, 0.6667, 0.2255], ["Ga", 0.8333, 0.1667, 0.2255], ["N", 0.1667, 0.6667, 0.2394], ["N", 0.3333, 1.0, 0.2394], ["N", 0.1667, 0.1667, 0.2394], ["N", 0.3333, 0.5, 0.2394], ["N", 0.5, 0.8333, 0.2394], ["N", 0.5, 0.3333, 0.2394], ["N", 0.6667, 0.6667, 0.2394], ["N", 0.8333, 1.0, 0.2394], ["N", 0.6667, 0.1667, 0.2394], ["N", 0.8333, 0.5, 0.2394], ["N", 0.0, 0.8333, 0.2394], ["N", 1.0, 0.3333, 0.2394], ["H", 0.3333, 1.0, 0.2615], ["H", 0.1667, 0.1667, 0.2615], ["H", 0.3333, 0.5, 0.2615], ["H", 0.5, 0.8333, 0.2615], ["H", 0.6667, 0.6667, 0.2615], ["H", 0.6667, 0.1667, 0.2615], ["H", 0.8333, 0.5, 0.2615], ["H", 0.0, 0.8333, 0.2615], ["H", 1.0, 0.3333, 0.2615], ["O", 0.1183, 0.7268, 0.7167], ["O", 0.2702, 0.3336, 0.6917], ["O", 0.6815, 0.2047, 0.9127], ["O", 0.0407, 0.5213, 0.8694], ["O", 0.7449, 0.6697, 0.9097], ["O", 0.6972, 0.8597, 0.9037], ["O", 0.1422, 0.7971, 0.9633], ["Ta", 0.0328, 0.5255, 0.7949], ["Ta", 0.698, 0.6827, 0.8174], ["O", 0.665, 0.311, 0.6482], ["Ta", 0.6163, 0.6991, 0.8786], ["O", 0.6676, 0.185, 0.6992], ["Ta", 0.9139, 0.1441, 0.814], ["O", 0.4931, 0.5472, 0.9117], ["O", 0.1159, 0.7414, 0.7802], ["O", 0.4257, 0.1948, 0.8554], ["O", 0.7382, 0.0341, 0.7998], ["O", 0.9964, 0.3486, 0.6962], ["O", 0.2225, 0.6025, 0.6916], ["O", 0.1831, 0.8217, 0.6508], ["O", 0.2358, 0.5289, 0.9072], ["Ta", 0.4159, 0.2946, 0.6799], ["O", 0.8599, 0.4745, 0.703], ["Zr", 0.0243, 0.196, 0.6731], ["O", 0.2926, 0.1459, 0.9623], ["O", 0.9895, 0.508, 0.9571], ["O", 0.345, 0.6743, 0.6459], ["O", 0.9567, 0.7393, 0.8666], ["Ta", 0.6577, 0.6467, 0.6723], ["O", 0.8573, 0.5065, 0.9115], ["Ta", 0.8623, 0.9058, 0.7284], ["O", 0.1716, 0.3408, 0.8601], ["O", 0.3911, 0.1491, 0.7023], ["O", 0.0226, 0.075, 0.7992], ["O", 0.7769, 0.6245, 0.647], ["O", 0.463, 0.498, 0.6472], ["O", 0.8829, 0.7787, 0.8056], ["Ta", 0.8506, 0.324, 0.9304], ["O", 0.2587, 0.0266, 0.8074], ["Ta", 0.5659, 0.885, 0.78], ["Ta", 0.1344, 0.8947, 0.8806], ["O", 0.0172, 0.0545, 0.6478], ["O", 0.2074, 0.247, 0.913], ["O", 0.98, 0.3284, 0.8024], ["O", 0.9642, 0.2894, 0.9062], ["O", 0.9526, 0.0483, 0.9161], ["O", 0.6576, 0.5748, 0.8535], ["O", 0.168, 0.3707, 0.6463], ["O", 0.5865, 0.4526, 0.689], ["O", 0.4821, 0.6274, 0.6936], ["O", 0.3526, 0.1994, 0.6455], ["Ta", 0.4135, 0.0452, 0.8296], ["O", 0.5515, 0.3476, 0.9071], ["O", 0.9253, 0.5577, 0.823], ["O", 0.0887, 0.5182, 0.7528], ["Ta", 0.6378, 0.4934, 0.9322], ["O", 0.8353, 0.2124, 0.9619], ["Ta", 0.0424, 0.5253, 0.7142], ["Ta", 0.6482, 0.3541, 0.7818], ["O", 0.2622, 0.0212, 0.9103], ["O", 0.5796, 0.7307, 0.7964], ["O", 0.8363, 0.6725, 0.9579], ["O", 0.3664, 0.6506, 0.9603], ["O", 0.7215, 0.8872, 0.7514], ["O", 0.7136, 0.8174, 0.8463], ["O", 0.9042, 0.129, 0.8543], ["Ta", 0.5185, 0.1036, 0.7252], ["O", 0.3208, 0.991, 0.7513], ["O", 0.0084, 0.9082, 0.7489], ["O", 0.4411, 0.6591, 0.8644], ["O", 0.007, 0.8567, 0.9203], ["O", 0.7857, 0.756, 0.7022], ["Ta", 0.1589, 0.0792, 0.9335], ["O", 0.5611, 0.273, 0.7467], ["O", 0.1354, 0.737, 0.9052], ["O", 0.2597, 0.896, 0.854], ["Ta", 0.046, 0.1864, 0.8842], ["O", 0.8514, 0.1902, 0.6515], ["Zr", 0.0707, 0.9211, 0.7902], ["O", 0.4618, 0.9225, 0.8073], ["Ta", 0.0141, 0.682, 0.9358], ["O", 0.9528, 0.472, 0.6481], ["O", 0.184, 0.574, 0.819], ["O", 0.0003, 0.9874, 0.9629], ["Ta", 0.3289, 0.4995, 0.9363], ["O", 0.7329, 0.3602, 0.8593], ["Ta", 0.8272, 0.8594, 0.9312], ["O", 0.8342, 0.4223, 0.7753], ["O", 0.1968, 0.359, 0.9617], ["O", 0.0901, 0.0387, 0.8712], ["Ta", 0.3214, 0.5187, 0.6729], ["O", 0.6568, 0.7877, 0.649], ["O", 0.4693, 0.9554, 0.6484], ["O", 0.6873, 0.3792, 0.9583], ["O", 0.3903, 0.7648, 0.7584], ["Ta", 0.8943, 0.5462, 0.8639], ["Ta", 0.3273, 0.8179, 0.6697], ["Ta", 0.5797, 0.2235, 0.8789], ["O", 0.5041, 0.4836, 0.9613], ["Ta", 0.2495, 0.8055, 0.7485], ["O", 0.9423, 0.0729, 0.7085], ["Ta", 0.8113, 0.333, 0.6721], ["Zr", 0.2324, 0.5394, 0.8617], ["O", 0.5467, 0.057, 0.8612], ["O", 0.592, 0.0338, 0.7524], ["O", 0.5665, 0.206, 0.8071], ["O", 0.3956, 0.9034, 0.7067], ["O", 0.7089, 0.8422, 0.9616], ["O", 0.6309, 0.5052, 0.7948]]}, "definitions": "The barrier for holes is the channel's valence edge less the insulator's, and that for electrons is the insulator's conduction edge less the channel's. By our own rule, the glass's valence edge passes over one filled level for every 20 anions, which in oxides usually puts it 0.2 to 0.7 eV under the highest, and with nitrogen can put it further. Its conduction edge passes over up to as many empty levels that are spread over fewer than ten atoms.", "run_times": ["r²SCAN and HSE06 on the channel's crystal (4 atoms): 11 s on 16 vCPUs (Intel Xeon).", "melt, quench and vibrations of the glass with PET-MAD, 6 runs (100 atoms): 765 to 1,054 s each on 4 vCPUs (Intel Xeon).", "r²SCAN relaxation of the glass in the DFT code, 6 runs (100 atoms): 142 to 385 s each on 16 vCPUs (AMD EPYC, Intel Xeon).", "levels of the glass in the DFT code, once with HSE06 and twice with dielectric-dependent PBE0, 6 runs (100 atoms): 244 to 753 s each on 16 vCPUs (AMD EPYC, Intel Xeon).", "melt and quench of the insulator on the channel with PET-MAD, 10 runs (277 atoms): 1,345 to 6,900 s each on 16 vCPUs (AMD EPYC).", "r²SCAN relaxation of the stack in the DFT code, 10 runs (367 atoms): 355 to 1,098 s each on 16 vCPUs (AMD EPYC, Intel Xeon)."]}